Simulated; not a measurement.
{"formula": "HfTiO4", "space_group": "I-4m2", "property": "Seebeck coefficient against doping and temperature", "of": {"carriers": "electrons"}, "method": {"name": "Boltzmann equation at a constant relaxation time, on r²SCAN's bands with spin–orbit coupling", "program": "The DFT code and BoltzTraP2 26.3.1", "known_error": "In our only tests with gaps over 1 eV in r²SCAN, on three oxides and TiCoSb, whose gaps reach 2.2 eV, it fell short of all 14 measured coefficients, typically by a third."}, "notes": ["BoltzTraP2 interpolated the bands from 178 k-points that symmetry leaves distinct, and misses further points near the edges by about 1 meV.", "Each mass is that of one parabolic band with as many electrons and the same conductivity or Seebeck coefficient.", "While one sign of carrier conducts, the coefficient depends on how the relaxation time changes with energy, and not on its length. The second set of values has scattering in proportion to the density of states, which in doped crystals missed measurements by more, nearly always falling short, and sometimes had the wrong sign.", "The highest power factor is sought among the dopings of 10¹⁷ to 10²¹ per cm³ that give the coefficient the carriers' own sign, and leave the Fermi level within 0.5 eV of the gap.", "Doping only moves the Fermi level in the static crystal's bands, which is crude at 10²¹ per cm³. Phonon drag and polarons are left out, and whether the crystal can be so doped or so heated isn't calculated.", "The remaining notes are on the crystal's structure and ground state.", "The gap in r²SCAN is typically 20 to 30% too narrow, by our tests."], "caution": "Some of these results are doubtful; see the notes after them.", "structure": {"cell": {"a": 3.889, "c": 10.081}, "sites": [["Hf", "2a", 0, 0, 0], ["Ti", "2c", 0, 0.5, 0.25], ["O", "4e", 0, 0, 0.2131], ["O", "4f", 0, 0.5, 0.0546]], "relaxed_in": "r²SCAN", "starting_structure": "a calculated one from the Open Quantum Materials Database"}, "values": {"net_doping_per_cm3": [1e+18, 1e+19, 1e+20, 1e+21], "seebeck_coefficient_microvolt_per_K": {"300 K": [-567, -370, -183, -38], "600 K": [-645, -446, -251, -73], "900 K": [-684, -486, -288, -101]}, "seebeck_coefficient_with_scattering_by_density_of_states_microvolt_per_K": {"300 K": [-510, -315, -145, -30], "600 K": [-612, -414, -224, -59], "900 K": [-658, -460, -264, -81]}, "seebeck_coefficient_by_axis_microvolt_per_K": {"a": {"300 K": [-568, -371, -184, -38], "600 K": [-645, -447, -251, -73], "900 K": [-685, -486, -289, -101]}, "c": {"300 K": [-500, -302, -106, 43], "600 K": [-554, -356, -155, 48], "900 K": [-586, -388, -188, 6]}}, "conductivity_over_relaxation_time_1e18_per_ohm_m_s": {"300 K": [0.03, 0.3, 2.9, 25], "600 K": [0.028, 0.28, 2.7, 24], "900 K": [0.026, 0.26, 2.6, 23]}, "conductivity_over_relaxation_time_by_axis_1e18_per_ohm_m_s": {"a": {"300 K": [0.044, 0.44, 4.3, 37], "600 K": [0.041, 0.41, 4.1, 36], "900 K": [0.039, 0.39, 3.8, 34]}, "c": {"300 K": [0.0012, 0.012, 0.089, 0.091], "600 K": [0.0006, 0.0059, 0.049, 0.091], "900 K": [0.00036, 0.0035, 0.031, 0.086]}}, "fermi_level_above_the_conduction_band_bottom_eV": {"300 K": [-0.1, -0.04, 0.03, 0.21], "600 K": [-0.27, -0.15, -0.02, 0.2], "900 K": [-0.44, -0.26, -0.08, 0.19]}, "conductivity_mass_in_electron_masses": {"300 K": [0.94, 0.94, 0.96, 1.1], "600 K": [1.0, 1.0, 1.0, 1.2], "900 K": [1.1, 1.1, 1.1, 1.2]}, "seebeck_mass_in_electron_masses": {"300 K": [1.8, 1.8, 1.8, 1.3], "600 K": [1.6, 1.6, 1.6, 1.3], "900 K": [1.5, 1.5, 1.4, 1.2]}, "highest_power_factor_over_relaxation_time_1e10_W_per_m_K2_s": {"300 K": 10, "600 K": 21, "900 K": 29}, "doping_at_that_power_factor_per_cm3": {"300 K": 2e+20, "600 K": 3e+20, "900 K": 4e+20}, "seebeck_coefficient_at_that_power_factor_microvolt_per_K": {"300 K": -152, "600 K": -166, "900 K": -173}, "gap_of_these_bands_eV": 2.63}, "ground_state": {"method": "r²SCAN", "program": "dft", "energy_above_hull_meV_per_atom": 46, "magnetic_order": "none"}, "notes_on_the_results": {"notes": ["The bands have a gap of 2.63 eV, against a gap of 2.63 eV without spin–orbit coupling.", "Within 0.3 eV of their bottom, the conduction bands have minima at Γ (one valley).", "The values without an axis are for grains of all orientations side by side. It can conduct under 5% as well along c as it does at best, so the coefficient there is of little use.", "The remaining notes are on the crystal's structure and ground state.", "Another structure of this formula, one from the Materials Project in space group P1, lies 17 meV per atom below the crystal."]}, "run_times": {"this_property": ["r²SCAN+SOC single point with band energies, 2 runs (6 atoms, 147 k-points): 16 s (bands at 37 k-points) and 20 s (bands at 60 k-points) on 4 vCPUs (AMD EPYC).", "r²SCAN+SOC single point with band energies (6 atoms, 147 k-points, bands at 121 k-points): 9 s on 16 vCPUs (AMD EPYC).", "BoltzTraP2, band interpolation and Boltzmann transport (6 atoms, 16 bands, 178 irreducible k-points): 11 s on 4 vCPUs (AMD EPYC).", "BoltzTraP2, band interpolation and search for valleys (6 atoms, 16 bands, 178 irreducible k-points): 6 s on 4 vCPUs (AMD EPYC).", "Together these used 5.9 vCPU-minutes."]}}